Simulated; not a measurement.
{"formula": "Gd2O2(SO4)", "space_group": "C2/c", "property": "refractive index and optical absorption", "method": {"name": "r²SCAN by independent particles, moved to HSE06's gap, without excitons, local fields, phonons or spin–orbit coupling", "program": "dft", "known_error": "We have no test on magnets, and in our tests on 54 other crystals with direct gaps over 1.2 eV, it missed the refractive index measured below the gap by 3% on average."}, "notes": ["In a magnet one shift for all transitions is crude, and those within an ion's own shell, which colour many such crystals, are missing. r²SCAN misplaces the f levels of Gd, so the transitions from or to them are unreliable.", "The onsets share the error of HSE06's gap. In our tests on 19 crystals other than halides to which it gave over 6 eV, HSE06 missed the measured gap, mostly an edge of absorption, by 0.65 eV on average, and was usually too narrow.", "Coordinates of k are in the reciprocal axes of the conventional cell.", "The remaining notes are on the crystal's structure and ground state.", "The gap in r²SCAN is typically 20 to 30% too narrow, by our tests.", "r²SCAN can choose the wrong magnetic order, or give one to a crystal that really has none."], "values": {"refractive_index_at_long_wavelengths": 1.83, "electronic_permittivity": 3.36, "refractive_index_at_589_nm": 1.85, "refractive_index_at_589_nm_by_polarisation": {"perpendicular to the bc plane": 1.82, "along c": 1.87, "along b": 1.87}, "birefringence_at_long_wavelengths": 0.046, "birefringence_at_589_nm": 0.049, "abbe_number": 69, "onset_of_direct_absorption_at_1_per_μm_eV": 7.05, "onset_above_band_gap_eV": 0.11, "onset_of_direct_absorption_at_10_per_μm_eV": 7.12, "direct_absorption_at_589_nm_per_μm": 0, "efficiency_of_an_ideal_solar_cell_0.5_μm_thick_by_direct_absorption_percent": 0.0}, "structure": {"cell": {"a": 13.64, "b": 4.181, "c": 8.095, "beta": 107.66}, "sites": [["Gd", "8f", 0.1701, 0.008, 0.0844], ["S", "4e", 0, 0.4445, 0.25], ["O", "8f", 0.0007, 0.2344, 0.3987], ["O", "8f", 0.0933, 0.3573, 0.7966], ["O", "8f", 0.2458, 0.4826, 0.623]], "relaxed_in": "r²SCAN", "starting_structure": "a guess, made by putting other elements into another crystal's structure, and relaxing or resizing it with learned potentials"}, "ground_state": {"method": "r²SCAN", "program": "dft", "energy_above_hull_meV_per_atom": 0, "magnetic_order": "antiferromagnetic"}, "notes_on_the_results": {"notes": ["Every transition is moved up by 2.18 eV, which makes the least direct gap 7.05 eV, as in HSE06. The band gap in HSE06 is 6.94 eV, and without phonons nothing is absorbed between the two.", "The transition across r²SCAN's least direct gap, at a point near k = (0.61, 0.25, −0.41), is weak: its Kane energy 2|p|²/m is 0.07 eV, as a mean over polarisations. Several states lie at each end, and the Kane energy is summed over those at one end. No transition at that point up to 3.0 eV higher has a mean Kane energy of 1 eV. But absorption is strong just above that gap, so the transition across the least direct gap doesn't describe the edge.", "Some polarisation reaches 1 per μm at 7.05 eV, and at 7.13 eV all of them do, a spread of 0.08 eV. The first polarisation lies along c and the last perpendicular to the bc plane, 90° apart.", "Up to 14 eV, the mean ε₂, smoothed by 0.1 eV, has peaks of 1.3 at 7.3 eV, 1.9 at 8.7 eV and 6.6 at 11.9 eV."]}, "run_times": {"this_property": ["HSE06 single point with band energies (18 atoms, 30 k-points, bands at 6 k-points, spin-polarised): 1.7 min on 16 vCPUs (Intel Xeon).", "r²SCAN single point with independent-particle optics (18 atoms, 200 k-points, 100-point k-mesh for the optics, 176 bands, k·p interpolation between the k-points, spin-polarised): 2.5 min on 16 vCPUs (Intel Xeon).", "r²SCAN single point with independent-particle optics (18 atoms, 200 k-points, 1 k-point for the optics, 81 empty bands, spin-polarised): 52 s on 16 vCPUs (AMD EPYC).", "Together these used 80 vCPU-minutes."]}}